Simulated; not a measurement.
{"formula": "AgAsF6", "space_group": "Fm-3m", "property": "Bader charges", "method": {"name": "r²SCAN, with Bader's analysis of the density", "program": "our DFT code", "known_error": "In our tests on over 100 crystals, our DFT code's and VASP's mean charges of an element differed by 0.01 e in the median, and by about 0.3 e at most, in perchlorates, where our DFT code's match a calculation with all the electrons."}, "notes": ["A Bader charge is not an oxidation state: in a salt it's usually smaller, and in an alloy it also counts how the atoms share the space.", "Our own script averages the atoms' charges, and gives any maximum of the density on a bond between two like atoms of a non-metal or metalloid to those atoms.", "The remaining notes are on the crystal's structure and ground state.", "r²SCAN puts Cu's and Ag's filled d levels too high, so such a compound's gap is typically 1 to 2 eV too narrow, and can close."], "caution": "The crystal's structure or ground state is in some doubt; see the notes after the results.", "values": {"mean_charges_e": {"Ag": 0.92, "As": 3.26, "F": -0.7}, "mean_basin_volumes_Å3": {"Ag": 20.5, "As": 5.1, "F": 15.5}}, "structure": {"cell": {"a": 8.34}, "sites": [["Ag", "4a", 0, 0, 0], ["As", "4b", 0.5, 0.5, 0.5], ["F", "24e", 0.291, 0, 0]], "relaxed_in": "r²SCAN", "starting_structure": "a calculated one from the Materials Project"}, "ground_state": {"method": "r²SCAN", "program": "our DFT code", "energy_above_hull_meV_per_atom": 25, "magnetic_order": "none"}, "notes_on_the_results": {"notes": ["The basins leave out 18% of the cell, where the density is under 0.001 electrons per bohr³.", "The remaining notes are on the crystal's structure and ground state.", "The crystal lies 25 meV per atom above another structure of this formula, one from Alexandria in space group R-3."]}, "run_times": {"this_property": ["Our DFT code, r²SCAN single point with Bader charges (8 atoms, 7×7×7 k-mesh): 8 s on 4 vCPUs (AMD EPYC)."]}}